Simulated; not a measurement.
{"formula": "BiB2O4(OH)", "space_group": "P3_1", "property": "elastic stiffness", "method": {"name": "r²SCAN, from the stresses under strains of about 1% with the atoms relaxed, at 0 K", "program": "dft", "known_error": "In our tests of r²SCAN on semiconductors and insulators without moments, the bulk modulus was typically 6% from the measured one (167 crystals), and the shear modulus 4%, mostly too high (57)."}, "notes": ["The constants are the independent ones, in Voigt's notation, with x along a and y in the plane of a and b.", "The first three moduli are a polycrystal's, as Hill's means of Reuss's and Voigt's bounds, and they give the sound speeds and the Debye temperature. The hydrostatic bulk modulus is a single crystal's, in the limit of zero pressure. The minimum conductivity is Cahill's estimate of what vibrations alone would carry in the same solid fully disordered, at high temperature, and isn't the crystal's.", "An elastically stable crystal can still have unstable vibrations.", "The values leave out spin–orbit coupling.", "The remaining notes are on the crystal's structure and ground state.", "With spin–orbit coupling a gap in r²SCAN is usually too narrow, so it needn't be nearer the real one than the gap without."], "values": {"bulk_modulus_GPa": 100, "shear_modulus_GPa": 51.4, "young_modulus_GPa": 132, "poisson_ratio": 0.28, "elastically_stable": true, "elastic_constants_GPa": {"C11": 193, "C12": 55.0, "C13": 65.4, "C33": 149, "C44": 40.0, "C14": -0.3, "C15": -1.6}, "density_g_per_cm3": 6.0, "hydrostatic_bulk_modulus_GPa": 99.8, "bulk_modulus_bounds_GPa": [99.8, 101], "shear_modulus_bounds_GPa": [49.7, 53.0], "universal_anisotropy_index": 0.33, "bulk_over_shear_modulus": 1.95, "young_moduli_along_x_y_z_GPa": [159, 159, 114], "linear_compressibilities_along_x_y_z_per_TPa": [2.95, 2.95, 4.12], "longitudinal_sound_speed_km_per_s": 5.3, "transverse_sound_speed_km_per_s": 2.93, "mean_sound_speed_km_per_s": 3.26, "debye_temperature_K": 457, "minimum_lattice_thermal_conductivity_W_per_m_K": 1.4}, "structure": {"cell": {"a": 6.688, "c": 6.681}, "sites": [["Bi", "3a", 0.0505, 0.4328, 0], ["H", "3a", 0.5681, 0.2388, 1.0093], ["B", "3a", 0.1105, 0.103, 0.402], ["B", "3a", 0.3899, 0, 0.2156], ["O", "3a", 0.0125, 0.0677, 0.9293], ["O", "3a", 0.1335, 0.3353, 0.4081], ["O", "3a", 0.144, 0.5765, 0.6929], ["O", "3a", 0.3405, 0.1487, 0.3438], ["O", "3a", 0.5455, 0.3968, 0.7694]], "relaxed_in": "r²SCAN", "starting_structure": "a calculated one from the Materials Cloud three-dimensional crystals database, as copied in the data set Massive Atomic Diversity"}, "ground_state": {"method": "r²SCAN", "program": "dft", "energy_above_hull_meV_per_atom": 5, "magnetic_order": "none"}, "notes_on_the_results": {"notes": ["The remaining notes are on the crystal's structure and ground state.", "Without spin–orbit coupling, a wide gap in r²SCAN of an oxide of Bi is typically within about 10% of the measured edge of absorption."]}, "run_times": {"this_property": ["r²SCAN relaxation in a fixed cell for the elastic constants, 5 runs (27 atoms, 81 k-points): from 15 s (5 steps) to 56 s (7 steps) on 16 vCPUs (AMD EPYC), summing to 3.2 min."]}}